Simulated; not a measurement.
{"formula": "BaSrIrO4", "space_group": "I4mm", "property": "orbital make-up of the electronic states", "method": {"name": "r²SCAN, with Löwdin's projections of the states", "program": "our DFT code", "known_error": "In our tests on 61 crystals, our DFT code and VASP agreed within 0.05 eV on a centre and 1 point on a share nine times in ten, but another choice of orbitals often changes a share by 10 to 60% of itself, and typically moves a centre by 0.1 eV, or by 0.3 for an early metal's d and 0.7 for a metal's p."}, "notes": ["Our DFT code projects the states on free atoms' orbitals, made orthogonal by Löwdin's method, and our own script averages over energy, so counts and shares are approximate.", "A shell's centre is the mean energy of the middle 80% of its filled states, over all its element's atoms, and its marks are the means around their 10% and 90% points. Its count includes its share of the bonds, so a formally empty shell has one too.", "What a shell has below the lowest energy that is counted, as in the 2s bands of N, O and F, is left out, so its count can be short.", "Energies are from the Fermi level, and states are counted down to −12 eV, or −17 for Ba 5p. A shell may have gaps between its marks, so its centre is a mean and needn't be a level. Weight in a distant band can pull a mark far out, and the centre too.", "Densities of states are of both spins, and are converged to about 5%, except beside narrow peaks and in dips. Those at the Fermi level are averaged over about 0.1 eV, so beside a steep edge they take in its tail.", "The rest of the states lies in shells that aren't named, such as most elements' outer s, or in no orbital, as between the atoms. Most metals' empty p shells aren't projected on, so their neighbours' counts and shares take in part of that weight.", "The empty d shells of Ba and Sr are projected on for the shares, and not for the counts.", "The d shells of Ba and Sr are wide enough to take in part of the neighbours' states, so their weight at the Fermi level can be too high.", "These states are calculated without spin–orbit coupling, which would split Ba 5p and Ir 5d.", "The remaining notes are on the crystal's structure and ground state.", "Without a U, r²SCAN can turn an insulating oxide or halide with moments into a metal.", "The magnetic orders were compared without spin–orbit coupling, which is strong on Ir, and can change which is lowest.", "r²SCAN can give a metal moments that are too large, or that the real one lacks, and can choose the wrong order."], "caution": "The crystal's structure or ground state is in some doubt; see the notes after the results.", "structure": {"cell": {"a": 3.958, "c": 13.037}, "sites": [["Ba", "2a", 0, 0, 0], ["Sr", "2a", 0, 0, 0.2919], ["Ir", "2a", 0, 0, 0.6477], ["O", "2a", 0, 0, 0.4871], ["O", "2a", 0, 0, 0.8048], ["O", "4b", 0, 0.5, 0.1576]], "relaxed_in": "r²SCAN", "starting_structure": "a calculated one from the Alexandria database"}, "values": {"filled_shells": {"Ba 5p": {"electrons_per_atom": 5.9, "centre_eV": -12.03, "lower_mark_eV": -12.3, "upper_mark_eV": -10.4}, "Ir 5d": {"electrons_per_atom": 6.7, "centre_eV": -3.84, "lower_mark_eV": -7.3, "upper_mark_eV": -0.4}, "O 2p": {"electrons_per_atom": 5.1, "centre_eV": -3.72, "lower_mark_eV": -6.8, "upper_mark_eV": -1.5}}, "states_at_the_fermi_level_per_eV_per_atom": 0.31, "mean_states_per_eV_per_atom_in_ranges_from_the_fermi_level": {"−1.5 to 0 eV": 0.44, "−0.3 to 0 eV": 0.38, "0 to 0.3 eV": 0.31, "0 to 1.5 eV": 0.15}, "shares_at_the_fermi_level_percent": {"Ir 5d": 57, "O 2p": 37, "Sr 4d": 2, "Ba 5d": 2, "the rest": 2}, "states_at_the_fermi_level_per_eV_per_atom_of_its_element": {"Ba 5d": 0.038, "Sr 4d": 0.045, "Ir 5d": 1.24, "O 2p": 0.2}}, "ground_state": {"method": "r²SCAN", "program": "our DFT code", "energy_above_hull_meV_per_atom": 59, "magnetic_order": "ferromagnetic", "kind_of_order_is_decided_in_this_method": false}, "notes_on_the_results": {"notes": ["Within 1.5 eV of the Fermi level the density of states, per eV and atom and averaged over about 0.1 eV, is highest (0.69) at −0.70 eV. It stays above half of that from −1.23 to −0.08 eV. Within 1.5 eV of the Fermi level it is lowest (0.042) at +0.85 eV.", "The remaining notes are on the crystal's structure and ground state.", "The magnetic order is undecided, since the lowest states are too close to rank with confidence.", "Spin–orbit coupling takes the ground state's density of states at the Fermi level from 0.31 to 0.37 per eV per atom.", "Spin–orbit coupling takes the ground state's largest spin moment from 0.42 to 0.19 μB."]}, "run_times": {"this_property": ["Our DFT code, r²SCAN single point with density of states, 2 runs (7 atoms, 9×9×9 k-mesh, 17×17×17 k-mesh for the density of states, spin-polarised): 42 to 51 s each on 16 vCPUs (AMD EPYC).", "Of these, the runs added for the analysis of the shells (methods run: r²SCAN) used 14 vCPU-minutes.", "Of these, the runs added for the analysis of the Fermi level (methods run: r²SCAN) used 11 vCPU-minutes.", "A calculation may also rest on runs that weren't added for it."]}}